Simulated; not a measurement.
{"formula": "CrFe7Al4", "space_group": "P-3m1", "property": "altermagnetism and spin splitting", "method": {"name": "r²SCAN", "program": "dft", "known_error": "Its classing of a given order agreed with a second analysis for all 137 antiferromagnets in our tests, so it is as sure as the calculated order and structure."}, "notes": ["These values belong to the calculated collinear order, which may well not be the real one, and another order would have others.", "The remaining notes are on the crystal's structure and ground state.", "r²SCAN puts the magnetic metals Cr, Fe and Co too low in energy beside many of their compounds, so one that has been made can seem unstable, most of all where that element is among its competing phases.", "r²SCAN can give a metal moments that are too large, or that the real one lacks, and can choose the wrong order."], "caution": "The crystal's structure or ground state is in some doubt; see the notes after the results.", "values": {"is_altermagnet": false, "largest_spin_moment_within_a_sphere_μB": 2.61}, "structure": {"cell": {"a": 4.103, "c": 10.109}, "sites": [["Cr", "1a", 0, 0, 0], ["Fe", "1b", 0, 0, 0.5], ["Fe", "2c", 0, 0, 0.2573], ["Fe", "2d", "1/3", "2/3", 0.0832], ["Fe", "2d", "1/3", "2/3", 0.3213], ["Al", "2d", "1/3", "2/3", 0.5794], ["Al", "2d", "1/3", "2/3", 0.8399]], "relaxed_in": "r²SCAN", "starting_structure": "a calculated one from the Alexandria database"}, "ground_state": {"method": "r²SCAN", "program": "dft", "energy_above_hull_meV_per_atom": 87, "magnetic_order": "antiferromagnetic", "kind_of_order_is_decided_in_this_method": false}, "notes_on_the_results": {"notes": ["In the calculated order, spins are parallel out to 2.46 Å, and opposed in half of the Cr–Fe3 pairs at 2.51 Å and in half of the Cr–Fe2 pairs at 2.60 Å. An element's sites are numbered as they come in the structure. The real crystal's pattern can be another.", "It isn't an altermagnet, since a translation takes one spin's atoms to the other's, which makes the two spins' bands the same at every k-point. None of the orders that were searched is one.", "The remaining notes are on the crystal's structure and ground state.", "The magnetic order is undecided, since the lowest states are too close to rank with confidence.", "In its magnetic order, a distortion shifts atoms by up to 0.06 Å, which is averaged out in the structure that is given."]}}